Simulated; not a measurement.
{"formula": "NiS", "space_group": "R3m", "property": "magnetic ground state among collinear orders", "method": {"name": "r²SCAN", "program": "dft", "known_error": "On metals of V to Ni other than oxides and halides in our tests, it told rightly whether a magnet has a net moment or is an antiferromagnet in 82 of 96, made strong magnets' net moments 14% too large on average, and gave moments to 13 of 22 that have no magnetic order."}, "notes": ["The moments are spins alone, and a site's is that within a sphere whose radius is about 0.4 of its atom's shortest bond.", "A real form can lie above another if it is made at high pressure or temperature. DFT can also misrank two forms, as r²SCAN puts rutile above anatase, and hcp Co above bcc.", "Without a U, r²SCAN can turn an insulating sulfide or selenide with moments into a metal, as r²SCAN did GaV₄S₈ in our tests, though most such metals had no gap in HSE06 either."], "caution": "Some of these results are doubtful; see the notes after them.", "values": {"magnetic_order": "antiferromagnetic", "kind_of_order_is_decided_in_this_method": true, "net_moment_μB_per_formula_unit": 0.0, "site_moments_μB": {"Ni": [0.57, -0.57]}, "list_of_orders": [{"order": "the ground state's order (spins opposed in all of the Ni–Ni pairs at 3.13 Å and all at 3.70 Å)", "energy_meV_per_magnetic_atom": -2.7}, {"order": "spins opposed in all of the Ni–Ni pairs at 3.13 Å and 1/3 at 3.70 Å (0.4 μB on Ni)", "energy_meV_per_magnetic_atom": -1.2}, {"order": "no moments", "energy_meV_per_magnetic_atom": 0}]}, "structure": {"cell": {"a": 9.562, "c": 3.153}, "sites": [["Ni", "9b", 0.0874, 0.9126, 0], ["S", "9b", 0.2213, 0.7787, 0.1419]], "relaxed_in": "r²SCAN", "starting_structure": "a measured one from the Crystallography Open Database"}, "measured": ["Measurements find no magnetic order (quoted by Iram et al., Nanomaterials, 2021)."], "ground_state": {"method": "r²SCAN", "program": "dft", "energy_above_hull_meV_per_atom": 32}, "notes_on_the_results": {"notes": ["By their coarse meshes of k-points, the list's energies can be several meV off.", "The crystal lies 32 meV per atom above another structure of this formula, a measured one (COD 9009240) in space group P6_3/mmc.", "Spins are parallel out to 2.51 Å, and opposed in all of the Ni–Ni pairs at 3.15 Å and in all at 3.73 Å. The spins form alternating (001) layers, 1.1 Å apart. DFT often gives a metal weak moments that the real one lacks, so this one's may not be real.", "This is the lowest state found from seven collinear starts. The list's distances and energies, per Ni, are from rougher runs with fewer k-points, on the structure relaxed from parallel spins. With the two compared states relaxed and with the full k-points, this state lies 4.7 meV per Ni below the state without moments."]}}